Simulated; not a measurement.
{"material": "amorphous SiO₂/largely crystalline HfO₂ with an oxide layer of 75% La and 25% Nb", "family": "dipole layers between amorphous silica and largely crystalline hafnia", "design": {"dopant": "Nb", "codopant": "La", "share": 75}, "added_cations_1e14_per_cm2": {"La": 5.44, "Nb": 1.81}, "method": "Learned potentials made this structure. NEP89 quenched the two films, and PET-MAD relaxed them, and then, with every mass set to 25 u, melted the middle of the stack at 5000 K, held it at 3200 K for 4.5 ps, cooled it to 1400 K in 9 ps and then to 100 K, and relaxed it. r²SCAN at 500 eV (PAW, Γ point, dipole correction) then relaxed it for up to 12 steps, towards 0.12 eV/Å. Atoms tagged 0 stayed where the potentials put them, and those tagged 2 moved as one body. The undoped stacks' and crystalline oxides' values were calculated beforehand in the DFT code, with the same PAW files. A threshold shift is the vacuum step of a blank, which is the same stack with a layer of HfO₂, less this stack's.", "check_against_measurements": "This method missed its check: for six elements, differences between mean shifts were 0.32 V off, where 0.25 was allowed and predicting no change gives 0.44. That supports a large change's direction, and not its size. The other quantities are unchecked. No measured shift was compared for Nb.", "limits": "There is no silicon channel, gate metal or fixed charge, and the layer was put at the interface by hand. The potentials have no explicit long-range electrostatics. PET-MAD's energies favour large dipoles more than r²SCAN's do, so it probably exaggerates differences between layers. The slab's free faces can set its gap. The melt's height is fixed by an assumed volume for each oxide, which the added thickness mostly repeats.", "note": "This is one small glass. Its step scatters from glass to glass by 0.6 to 1.2 V, depending on the layer, so only the mean of many is a prediction. A state's shares are as the DFT code divides it among the atoms, and another division would give other shares.", "zero_of_the_shifts": "The blank only adds HfO₂ to HfO₂, which should shift nothing, yet its vacuum step lies 0.26 ± 0.05 V from that of the stack with no layer, for an unknown cause. So the zero of these shifts is unsure by about that much, and those from the blank were mostly more negative than the measured ones.", "threshold_shift_of_all_cells_V": {"mean": -0.548, "standard_error": 0.065, "cells": 128, "mean_from_the_stack_with_no_layer": -0.283}, "r2SCAN": {"vacuum_step_hafnia_less_silica_eV": -1.258, "slab_gap_eV": 3.864, "highest_filled_state_shares": {"Si": 0.0, "O": 0.96, "Hf": 0.04, "La": 0.0, "Nb": 0.0}, "lowest_empty_state_shares": {"Si": 0.0, "O": 0.38, "Hf": 0.58, "La": 0.01, "Nb": 0.04}, "threshold_shift_V": -0.347, "largest_force_left_eV_per_angstrom": 0.074, "dopants": {"La": {"effective_coordination_number": 5.28, "oxygen_bond_angstrom": 2.427, "share_of_its_oxygens_on_Si": 0.64, "share_of_its_oxygens_on_Hf": 0.39}, "Nb": {"effective_coordination_number": 4.19, "oxygen_bond_angstrom": 1.898, "share_of_its_oxygens_on_Si": 0.4, "share_of_its_oxygens_on_Hf": 0.2}}, "Si_O_Si_bridges": 38, "oxygens_on_one_Si": 20, "O_O_bonds": 0}, "structure_from_the_learned_potentials": {"cell_angstrom": [10.5, 10.5, 30.0], "elements": "Si Si O O Si O O Si O Si Si Si O O O O Si Si O O O O Si O O O O O Si O Si O O O O O Si O Si O Si O O O O O O O O O Si O Si Si Si Si O Si O O O O O Si Si O O O O O O Si O Hf O Hf O O O O O O O O O Hf O Hf Hf O O O O O O Hf Hf O Hf Hf O O O O O O Hf Hf O Hf Hf Hf O O Hf O Hf O O Hf O Hf O O Hf Hf O Hf O O O O O O Hf O O O O Hf O Hf O O La O La O La La O Nb O O La O O O O O O La O O Nb O", "tags": "0110000100011010001011010101101001010110101110000001011100011110110101012221211111212112122112121111211222211121222122222222121122211122112211111111111111111111111111", "positions_angstrom": [[4.136, 7.156, 6.458], [8.838, 9.117, 15.074], [7.69, 2.414, 11.262], [8.192, 3.64, 8.777], [0.783, 10.255, 6.11], [3.46, 0.611, 9.143], [5.888, 6.121, 8.677], [3.875, 6.594, 11.778], [10.328, 5.417, 8.055], [1.398, 2.364, 6.604], [1.23, 7.497, 6.03], [5.175, 0.013, 14.961], [8.077, 9.472, 11.038], [1.045, 3.868, 6.18], [2.608, 2.865, 10.182], [9.166, 0.664, 8.976], [3.33, 0.616, 7.535], [4.938, 7.411, 9.074], [4.791, 6.768, 13.087], [4.761, 0.127, 6.996], [1.83, 3.438, 19.279], [2.662, 5.81, 14.548], [5.347, 4.935, 7.655], [3.071, 0.732, 11.853], [4.253, 4.158, 8.564], [4.538, 9.036, 14.612], [7.31, 9.97, 7.211], [1.148, 6.427, 10.12], [9.1, 8.312, 10.828], [4.71, 5.647, 6.339], [8.577, 3.35, 10.351], [0.608, 2.029, 7.985], [0.932, 1.259, 5.475], [1.079, 0.699, 10.244], [3.703, 7.352, 8.017], [3.553, 5.203, 11.043], [5.804, 9.42, 7.28], [5.113, 3.154, 10.856], [9.033, 5.744, 12.351], [8.168, 1.87, 6.83], [10.478, 1.526, 9.368], [9.794, 10.191, 6.707], [8.512, 10.275, 16.227], [0.619, 0.975, 16.7], [2.464, 7.354, 12.179], [0.265, 6.257, 5.586], [1.03, 7.616, 7.659], [5.348, 8.243, 6.212], [2.071, 10.156, 7.129], [5.714, 8.797, 8.783], [7.937, 3.423, 7.203], [10.094, 2.749, 10.322], [8.584, 0.428, 7.454], [2.673, 1.243, 10.411], [3.905, 3.857, 10.137], [1.006, 7.039, 11.608], [6.418, 3.913, 7.026], [10.377, 4.962, 6.493], [2.784, 7.264, 5.602], [4.63, 7.516, 10.654], [0.157, 8.447, 11.496], [8.775, 4.769, 11.133], [6.128, 9.33, 18.87], [0.256, 6.779, 8.824], [2.527, 3.462, 17.834], [8.412, 7.154, 11.829], [2.973, 2.084, 6.906], [9.466, 7.634, 9.381], [0.846, 8.879, 5.259], [3.302, 2.171, 17.188], [8.918, 4.305, 6.248], [7.947, 4.492, 15.071], [3.531, 0.31, 24.677], [10.151, 7.307, 23.213], [6.017, 2.058, 22.913], [0.472, 4.941, 19.609], [6.015, 5.557, 22.92], [9.106, 5.804, 19.552], [2.022, 10.252, 14.845], [4.881, 3.744, 21.0], [10.027, 8.32, 15.952], [9.445, 9.794, 13.759], [0.766, 9.056, 22.921], [2.556, 7.705, 16.371], [0.764, 5.558, 22.926], [1.121, 9.181, 20.769], [10.366, 0.223, 20.988], [2.238, 2.058, 24.305], [2.348, 7.44, 18.355], [8.78, 3.806, 24.682], [8.74, 2.063, 22.717], [2.209, 6.141, 20.018], [7.672, 0.592, 20.465], [3.493, 2.065, 22.721], [7.705, 2.242, 16.948], [10.151, 3.807, 23.21], [7.206, 0.359, 17.874], [10.228, 3.74, 21.135], [9.712, 2.498, 16.99], [9.232, 2.119, 20.31], [6.016, 9.056, 22.918], [8.588, 8.988, 18.541], [7.457, 5.262, 16.402], [3.492, 9.055, 22.724], [3.529, 3.807, 24.679], [8.738, 5.556, 22.725], [2.237, 5.556, 24.31], [4.81, 8.883, 20.251], [1.345, 3.616, 16.66], [5.951, 2.011, 20.591], [2.237, 9.056, 24.308], [10.161, 9.76, 17.429], [8.78, 0.31, 24.672], [8.778, 7.307, 24.683], [7.486, 9.056, 24.306], [10.177, 7.871, 21.005], [10.154, 0.308, 23.205], [6.338, 3.806, 24.731], [3.488, 5.556, 22.723], [7.488, 2.058, 24.302], [3.528, 7.306, 24.678], [4.904, 0.308, 23.207], [6.341, 0.309, 24.731], [1.088, 3.806, 24.737], [4.21, 5.463, 20.023], [7.486, 5.556, 24.308], [2.898, 9.069, 19.835], [7.658, 5.462, 20.699], [1.091, 0.308, 24.731], [1.088, 7.309, 24.741], [6.338, 7.308, 24.734], [0.818, 8.825, 18.744], [0.904, 6.049, 17.852], [4.346, 7.245, 18.683], [4.9, 3.807, 23.206], [8.74, 9.053, 22.723], [6.193, 5.429, 19.301], [4.753, 7.109, 21.157], [0.766, 2.059, 22.918], [4.901, 7.305, 23.207], [4.976, 0.275, 21.087], [8.384, 9.065, 20.551], [5.843, 0.057, 16.423], [7.287, 7.516, 20.761], [5.612, 3.26, 16.804], [5.081, 6.446, 16.03], [0.667, 5.742, 15.613], [8.39, 5.438, 13.779], [0.881, 0.172, 12.847], [5.977, 2.304, 12.672], [9.417, 3.847, 15.45], [2.247, 1.423, 15.511], [7.593, 3.297, 20.571], [6.22, 0.201, 13.709], [6.694, 7.108, 17.653], [0.147, 6.044, 12.591], [5.849, 1.768, 18.67], [7.539, 8.202, 14.83], [4.214, 1.362, 14.876], [9.778, 3.408, 18.699], [9.297, 0.947, 18.482], [6.584, 8.627, 12.768], [6.733, 3.537, 14.584], [1.406, 2.194, 14.127], [3.831, 7.178, 15.015], [3.762, 4.55, 18.061]]}, "structure_after_r2SCAN": {"cell_angstrom": [10.5, 10.5, 30.0], "elements": "Si Si O O Si O O Si O Si Si Si O O O O Si Si O O O O Si O O O O O Si O Si O O O O O Si O Si O Si O O O O O O O O O Si O Si Si Si Si O Si O O O O O Si Si O O O O O O Si O Hf O Hf O O O O O O O O O Hf O Hf Hf O O O O O O Hf Hf O Hf Hf O O O O O O Hf Hf O Hf Hf Hf O O Hf O Hf O O Hf O Hf O O Hf Hf O Hf O O O O O O Hf O O O O Hf O Hf O O La O La O La La O Nb O O La O O O O O O La O O Nb O", "tags": "0110000100011010001011010101101001010110101110000001011100011110110101012221211111212112122112121111211222211121222122222222121122211122112211111111111111111111111111", "positions_angstrom": [[4.136, 7.156, 6.458], [8.994, 8.794, 15.14], [7.701, 2.224, 11.141], [8.192, 3.64, 8.777], [0.783, 10.255, 6.11], [3.46, 0.611, 9.143], [5.888, 6.121, 8.677], [3.887, 6.572, 11.76], [10.328, 5.417, 8.055], [1.398, 2.364, 6.604], [1.23, 7.497, 6.03], [5.346, -0.131, 14.963], [8.034, 9.31, 11.087], [1.045, 3.868, 6.18], [2.628, 2.844, 10.2], [9.166, 0.664, 8.976], [3.33, 0.616, 7.535], [4.938, 7.411, 9.074], [4.824, 6.691, 13.062], [4.761, 0.127, 6.996], [2.072, 3.113, 19.264], [2.69, 5.712, 14.471], [5.347, 4.935, 7.655], [3.076, 0.67, 11.836], [4.253, 4.158, 8.564], [4.745, 8.853, 14.803], [7.31, 9.97, 7.211], [1.197, 6.411, 10.076], [9.103, 8.2, 10.863], [4.71, 5.647, 6.339], [8.568, 3.265, 10.326], [0.608, 2.029, 7.985], [0.932, 1.259, 5.475], [1.08, 0.67, 10.232], [3.703, 7.352, 8.017], [3.521, 5.199, 11.02], [5.804, 9.42, 7.28], [5.134, 3.203, 10.889], [9.123, 5.589, 12.372], [8.168, 1.87, 6.83], [10.487, 1.512, 9.363], [9.794, 10.191, 6.707], [8.74, 9.993, 16.256], [0.843, 0.662, 16.677], [2.484, 7.341, 12.172], [0.265, 6.257, 5.586], [1.03, 7.616, 7.659], [5.348, 8.243, 6.212], [2.071, 10.156, 7.129], [5.714, 8.797, 8.783], [7.937, 3.423, 7.203], [10.112, 2.741, 10.309], [8.584, 0.428, 7.454], [2.668, 1.223, 10.412], [3.913, 3.853, 10.142], [1.047, 6.962, 11.582], [6.418, 3.913, 7.026], [10.377, 4.962, 6.493], [2.784, 7.264, 5.602], [4.637, 7.505, 10.652], [0.171, 8.353, 11.484], [8.703, 4.637, 11.187], [6.255, 9.015, 18.614], [0.256, 6.779, 8.824], [2.74, 3.126, 17.806], [8.498, 7.006, 11.876], [2.973, 2.084, 6.906], [9.449, 7.579, 9.393], [0.846, 8.879, 5.259], [3.456, 1.81, 17.143], [8.918, 4.305, 6.248], [8.134, 4.173, 15.03], [3.752, -0.082, 24.672], [10.371, 6.915, 23.209], [6.238, 1.666, 22.909], [0.712, 4.615, 19.648], [6.235, 5.165, 22.916], [9.319, 5.433, 19.673], [2.149, 9.998, 14.706], [5.139, 3.382, 21.0], [10.224, 8.01, 15.962], [9.485, 9.41, 13.752], [0.986, 8.664, 22.916], [2.71, 7.486, 16.436], [0.984, 5.166, 22.922], [1.437, 8.839, 20.813], [10.596, -0.167, 20.994], [2.458, 1.666, 24.301], [2.577, 7.129, 18.405], [9.0, 3.414, 24.677], [8.961, 1.671, 22.713], [2.464, 5.784, 20.026], [7.924, 0.224, 20.384], [3.714, 1.673, 22.717], [7.98, 1.973, 17.004], [10.371, 3.415, 23.206], [7.455, 0.067, 17.892], [10.525, 3.328, 21.141], [9.962, 2.223, 16.984], [9.482, 1.798, 20.283], [6.236, 8.664, 22.914], [8.828, 8.692, 18.532], [7.574, 4.892, 16.357], [3.712, 8.663, 22.72], [3.749, 3.415, 24.675], [8.958, 5.164, 22.72], [2.457, 5.164, 24.306], [5.172, 8.467, 20.176], [1.544, 3.332, 16.658], [6.2, 1.636, 20.605], [2.457, 8.664, 24.304], [10.416, 9.46, 17.448], [9.0, -0.082, 24.667], [8.998, 6.915, 24.679], [7.706, 8.664, 24.302], [10.476, 7.505, 20.984], [10.374, -0.084, 23.2], [6.559, 3.414, 24.727], [3.709, 5.164, 22.719], [7.708, 1.666, 24.297], [3.749, 6.914, 24.674], [5.124, -0.084, 23.202], [6.561, -0.083, 24.727], [1.309, 3.414, 24.733], [4.448, 5.074, 19.974], [7.706, 5.164, 24.304], [3.208, 8.652, 19.892], [7.793, 5.121, 20.694], [1.311, -0.084, 24.727], [1.308, 6.917, 24.736], [6.558, 6.916, 24.729], [1.093, 8.58, 18.786], [1.089, 5.766, 17.908], [4.586, 6.87, 18.653], [5.12, 3.415, 23.202], [8.96, 8.661, 22.719], [6.422, 5.074, 19.254], [5.006, 6.696, 21.137], [0.986, 1.667, 22.914], [5.121, 6.913, 23.203], [5.274, -0.146, 21.069], [8.729, 8.72, 20.528], [6.069, 0.152, 16.364], [7.454, 7.286, 20.637], [5.82, 2.807, 16.741], [5.166, 6.124, 15.923], [0.791, 5.523, 15.66], [8.572, 5.247, 13.833], [0.907, -0.003, 12.824], [6.015, 2.079, 12.562], [9.614, 3.573, 15.432], [2.386, 1.151, 15.443], [7.839, 2.956, 20.59], [6.348, -0.012, 13.675], [6.846, 6.774, 17.512], [0.238, 5.894, 12.521], [6.09, 1.466, 18.698], [7.657, 7.896, 15.042], [4.33, 1.16, 14.769], [10.022, 3.115, 18.705], [9.582, 0.642, 18.47], [6.724, 8.378, 12.909], [6.975, 3.189, 14.479], [1.451, 1.947, 14.131], [3.923, 6.997, 15.019], [4.003, 4.179, 18.007]]}, "run_times": ["melt and quench of 2 cells with the learned potential PET-MAD, 64 runs (166 atoms): 2,450 to 6,468 s each on 4 vCPUs (AMD EPYC, Intel Xeon).", "r²SCAN relaxation, 128 runs (166 atoms): 124 to 1,191 s each on 16 vCPUs (AMD EPYC, Intel Xeon).", "HSE06 single point, 4 runs (166 atoms): 526 to 824 s each on 16 vCPUs (AMD EPYC, Intel Xeon)."]}